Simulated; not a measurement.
{"formula": "Y5BiSe4", "space_group": "C2/m", "property": "optical response and colour of a metal", "method": {"name": "r²SCAN+rVV10", "program": "dft", "known_error": "In our tests on 21 metals, its reflectance near 633 nm missed the measured one by 4 percentage points in the median, but by 19 to 28 in copper, TiN and AuAl₂, and in an earlier test by 38 in VN."}, "notes": ["The spectrum is that of independent particles, without local fields or spin–orbit coupling. The free electrons' damping isn't calculated, but taken as 0.1 eV. The transitions between bands are smeared by 0.1 eV, and their lifetimes, which would smooth peaks and dips, are left out.", "A reflectance is a flat surface's at normal incidence, and the colour is that of its mirror reflection in daylight. They and ε are means over polarisations. The film is free-standing and has that mean ε, and the sunlight is AM1.5G. The sphere is far smaller than the wavelength, and a value for a range is a mean over photon energy. The dip is the lowest clear local minimum from 390 to 750 nm, and its place is only rough.", "The lowest plasmon is taken as the first energy at which ε₁ rises through zero with an ε₂ under 2, or under 5 if that zero is sharp. The strongest peak of energy loss can lie far higher. Over 8 eV ε₁ often grazes zero, so the plasmon can be many eV wide, and another zero could have counted. Its energy hasn't been tested against measurement."], "values": {"unscreened_plasma_energy_of_free_electrons_eV": 4.18, "least_unscreened_plasma_energy_over_polarisations_eV": 3.56, "polarisation_of_plasmon_and_onset": "in the direction in which the crystal conducts best", "lowest_plasmon_eV": 16.75, "interband_onset_eV": null, "reflectance_percent": {"450 nm": 23, "550 nm": 19, "633 nm": 30, "650 nm": 34}, "permittivity_at_633_nm": {"ε1": -0.57, "ε2": 3.4}, "dip_in_reflectance": {"wavelength_nm": 540, "reflectance_percent": 19}, "interband_ε2": {"0.5 eV": 66, "0.75 eV": 20, "1 eV": 8.5, "1.25 eV": 4.9, "1.5 eV": 3.7, "2 eV": 3.2, "3 eV": 5.7, "5 eV": 6.5}, "plasmonic_quality_−ε1/ε2_at_633_nm": 0.17, "colour_CIELAB": {"L*": 53, "a*": 12, "b*": -3, "C*": 12}, "sunlight_absorbed_by_an_opaque_piece_percent": 46, "daylight_through_a_10_nm_film_percent": 68, "width_of_hyperbolic_range_eV": 0.0, "absorption_of_a_small_sphere_in_water_um2_per_um3": {"400 to 700 nm": 24, "700 to 1350 nm": 17}, "mean_interband_ε2_from_800_to_2500_nm": 15}, "structure": {"cell": {"a": 13.683, "b": 4.151, "c": 10.118, "beta": 119.27}, "sites": [["Y", "2a", 0, 0, 0], ["Y", "4i", 0.2063, 0, 0.8145], ["Y", "4i", 0.3933, 0, 0.6108], ["Bi", "2c", 0, 0, 0.5], ["Se", "4i", 0.2041, 0, 0.2952], ["Se", "4i", 0.4044, 0, 0.103]], "relaxed_in": "r²SCAN+rVV10", "starting_structure": "a calculated one from the Alexandria database"}, "ground_state": {"method": "r²SCAN+rVV10", "program": "dft", "energy_above_hull_meV_per_atom": 22, "magnetic_order": "none"}, "notes_on_the_results": {"notes": ["The free electrons' plasma energy is 4.18 eV (4.7 along b, 4.2 at 14° from a and 3.6 at 15° from c). The plasmon is given for light polarised in the direction in which the crystal conducts best. That polarisation's ε₁ first rises through zero at 2.03 eV, but with an ε₂ of 3.7 that is too damped to count as a plasmon. With such a loss a zero counts only if its width is under a fifth of its energy, and this one's width is 0.93 eV. The lowest zero that is sharp, or has little loss, is the plasmon at 16.75 eV.", "Up to 8 eV, the mean ε₂ of the transitions between bands has a local peak of 7.9 at 5.6 eV. For light polarised in the direction in which the crystal conducts best, the ε₂ of the transitions between bands is already over 1 at 0.3 eV, the lowest energy that is looked at, so no onset is given. A clear window, in which it stays under 1 just above the plasmon, is looked for only where the plasmon lies under 5 eV.", "At 633 nm, by axis, ε is −1.1 + 3.4i at 44° from c, −0.58 + 3.7i along b and −0.03 + 3.0i at 15° from a. Depending on the polarisation, the reflectance runs from 24 to 34%, a contrast of 10 points.", "Between 0.5 and 5 eV, a small sphere of it in water absorbs with its most prominent peak at 1.75 eV, where its cross-section for each volume is 54 μm² per μm³ and ε is −2.9 + 2.9i for the polarisation that absorbs most. The sphere's plasmon needs ε₁ near −3.5 and a small ε₂.", "From 6.66 eV to 6.98 eV, ε₁ is negative for one polarisation and positive for another, and that is the widest of several such stretches. But to count as hyperbolic it has to be larger in size than ε₂ in both, and no such range is 0.05 eV wide. Within that stretch it comes nearest at 6.73 eV, where ε is −0.28 + 7.5i at 16° from a and 0.26 + 7.2i at 45° from c."]}, "run_times": {"this_property": ["r²SCAN+rVV10 single point with independent-particle optics (10 atoms, 288 k-points, 95 empty bands, k·p interpolation between the k-points): 24 min on 16 vCPUs (AMD EPYC)."]}}